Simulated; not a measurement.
{"formula": "Ca3NiCu8", "space_group": "R-3m", "property": "electric field gradients and quadrupole couplings", "method": {"name": "r²SCAN", "program": "our DFT code", "known_error": "In our tests on 74 crystals, 83 quadrupole couplings of various elements lay typically 10% from the measured ones, and within 25% four times in five, though small ones can be far off."}, "notes": ["The gradients are for atoms at rest. Vzz is the tensor's principal value of largest size. A coupling is the size of eQVzz/h, for the isotope's tabulated quadrupole moment Q (Stone, IAEA, INDC(NDS)-0833, 2021). A site's number counts its element's sites in the structure's order.", "The gradient at Ni is less sure than the known error says. In our repeats of gradients over 0.3 × 10²¹ V/m² that passed our other checks, our DFT code's and VASP's sizes differed by over a quarter at 17 of 48 sites of Ni and 12 of 44 of Ir, against 4% of all others."], "caution": "Some of these results are doubtful; see the notes after them.", "structure": {"cell": {"a": 5.112, "c": 24.748}, "sites": [["Ca", "3a", 0, 0, 0], ["Ca", "6c", 0, 0, 0.1422], ["Ni", "3b", 0, 0, 0.5], ["Cu", "6c", 0, 0, 0.3319], ["Cu", "18h", 0.1647, 0.8353, 0.4146]], "relaxed_in": "r²SCAN", "starting_structure": "a calculated one from the Open Quantum Materials Database"}, "values": {"sites": {"Ca1": {"Vzz_1e21_V_per_m2": 3.21, "asymmetry": 0.0, "isotope": "43Ca", "quadrupole_coupling_size_MHz": 3.17, "highest_NQR_line_MHz": 0.68}, "Ca2": {"Vzz_1e21_V_per_m2": 0.01}, "Ni": {"Vzz_1e21_V_per_m2": -3.5, "asymmetry": 0.0, "isotope": "61Ni", "quadrupole_coupling_size_MHz": 13.7, "highest_NQR_line_MHz": 6.86}, "Cu1": {"Vzz_1e21_V_per_m2": -3.35, "asymmetry": 0.0, "Vzz_axis": "along c", "isotope": "63Cu", "quadrupole_coupling_size_MHz": 17.8, "highest_NQR_line_MHz": 8.9}, "Cu2": {"Vzz_1e21_V_per_m2": 4.47, "asymmetry": 0.99, "isotope": "63Cu", "quadrupole_coupling_size_MHz": 23.8, "highest_NQR_line_MHz": 13.7}}}, "ground_state": {"method": "r²SCAN", "program": "our DFT code", "energy_above_hull_meV_per_atom": 8, "magnetic_order": "none"}, "notes_on_the_results": {"notes": ["By Löwdin's projections, Cu1's d orbitals hold 9.78 electrons, and dxy + dx²−y² − (dxz + dyz)/2 − dz² is +0.02, with z along the axis of Vzz; Cu2's d orbitals hold 9.77 electrons, and dxy + dx²−y² − (dxz + dyz)/2 − dz² is −0.01, with z along the axis of Vzz. These counts move charge from anions to cations, so they compare only between sites with like neighbours, and to about 0.03 electron. A positive imbalance makes Vzz more positive, but uneven p orbitals, which aren't counted, often outweigh it.", "At Ca1, Ca2 and Ni, a coarser mesh of k-points may change the gradient by up to a quarter, or by 0.04 × 10²¹ V/m² where it is small.", "At Ca2 the asymmetry comes out as 0.00, and 43Ca's coupling and highest NQR line as 0.013 and 0.003 MHz. Only Vzz is given as a value, and it shows only that the gradient is near zero, since in a metal so small a one may be mostly the k-mesh's noise.", "Where the asymmetry is near 1, Vzz's sign and axis say little."]}, "run_times": {"this_property": ["Our DFT code, r²SCAN single point with electric field gradients (12 atoms, 1,323 k-points): 27 s on 16 vCPUs (Intel Xeon).", "Our DFT code, r²SCAN single point with electric field gradients (12 atoms, 500 k-points): 70 s on 4 vCPUs (Intel Xeon).", "Our DFT code, r²SCAN single point (12 atoms, 500 k-points): 86 s on 4 vCPUs (Intel Xeon).", "Together these used 18 vCPU-minutes."]}}